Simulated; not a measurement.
{"subject": "a clean grain boundary", "material": "Re (hcp)", "boundary": "(10-11)[1-210] symmetric tilt boundary", "method": "Plane-wave PAW DFT in our DFT code, at 0 K, without vibrations or spin–orbit coupling. The cell is a periodic bicrystal of 24 atoms, with two equivalent boundaries about 13 Å apart. r²SCAN relaxed its atoms (to 0.01 eV/Å, from a shaken start in place of the program's test for saddles) and its third vector, with the other two held at r²SCAN's bulk lattice. The boundary's energy is the bicrystal's excess over the perfect crystal, on the same k-points in the plane. The work of separation is the energy to part one boundary into two faces in the same repeat, so it has no plastic work and no larger reconstruction. The faces are as the cut leaves them, and may keep part of the boundary. r²SCAN relaxed the faces on a coarser mesh, and their energy is on the bicrystal's. The values in PBEsol and RPBE are single points on r²SCAN's structures, scaled evenly to each method's own bulk volume. The bicrystal's mesh has 238 k-points, a Gaussian smearing of 0.15 eV is extrapolated to none, and the smooth cutoff's middle is 450 eV in r²SCAN, 450 eV in PBEsol and 450 eV in RPBE. The search for lower electronic states was on for these energies.", "search": "Potentials only proposed the structures. 1,107 trials, many with annealing, varied the grains' slide and the boundary's number of atoms, in repeats of up to 5 coincidence cells. Most ran on the learned potential NEP89, and the learned potential PET-MAD ranked the best. The first two searches, which were independent, ended on the same energy. No other form came close on the potential, and r²SCAN relaxed this one. The cut is the weakest that the potential found among 12 flat and wavy ones, with the two weakest compared in r²SCAN.", "lab_check": "This sort missed its lab check, of clean boundaries in metals. The median of three of our higher-energy boundaries stood for a polycrystal. The energies were measured hot, and ours are at 0 K. Works of separation are unchecked.", "our_tests": "These are of samples from all our crystals. Of 62 boundaries searched again, about three times as long and from other seeds, 4 fell by 3 to 5% in energy and no other by over 1%. In 30, grains 1.7 times as thick changed the energy by 1.3% on average (at most 6.5%), and the excess volume by 0.03 Å (10% of its mean). Relaxing 13 again, with no symmetry and the program's own tolerances and test for saddles, left 12 within 0.5%, while one grain of the other transformed. On six, VASP's r²SCAN was within 3% of our DFT code's in the work of separation, and in the energy within 4%, or 0.003 J/m² for a twin of 0.02.", "geometry": {"relation": "The upper grain is the lower one turned by 180° about the boundary's normal.", "disorientation_deg": 56, "lower_grain's_directions": {"x": "[1-210]", "y": "[10-1-2]"}, "r²SCAN_lattice_constants_A": [2.758, 2.758, 4.462], "in_series": ["symmetric tilt about [1-210], at 124° (the tilt angle, which is 0° on (0001))", "twins by 180° about the boundary's normal"]}, "boundary_energy_J_m2": {"r²SCAN": 0.353, "PBEsol": 0.393, "RPBE": 0.348}, "work_of_separation_J_m2": {"r²SCAN": 6.8, "PBEsol": 7.05, "RPBE": 5.96}, "agreement": "The methods agree on the sign of the boundary's energy, and span 13% of r²SCAN's value. The methods agree on the sign of the work of separation, and span 16% of r²SCAN's value.", "r²SCAN_plain_faces": {"about": "r²SCAN relaxed the perfect crystal's slab, 14 Å thick or more and in its smallest repeat, at the flat cut on this plane that the potential found weakest. Where the grains' planes differ, it's the mean of their two slabs. The work to those faces is the work of that cleaving less the boundary's energy.", "work_of_cleaving_the_perfect_crystal_J_m2": 7.16, "work_of_separation_to_those_faces_J_m2": 6.81}, "r²SCAN_form": {"about": "A bond joins atoms within 3.32 Å. An atom is disturbed if its nearest shells, of twelve or more atoms, lie, as a root mean square, over a tenth of the shortest bond from their places in either grain. A hole's radius is the distance from its middle to the nearest nucleus. Counts are for one boundary.", "excess_volume_A3_per_A2": 0.03, "repeat_in_coincidence_cells": 1, "repeat's_area_A2": 14.0, "the_boundary's_plane_is": "a mirror", "disturbed_atoms_per_nm2": 14.3, "net_bonds_missing_per_nm2": 0.0, "bonds_cut_in_separation_per_nm2": 50.1, "shortest_distances_A": {"bicrystal": {"Re–Re": 2.6}, "bulk": {"Re–Re": 2.74}}, "roomiest_hole's_radius_A": {"bicrystal": 1.95, "bulk": 1.94}}, "r²SCAN_sites": {"about": "The 4 most disturbed of the boundary's unlike sites, and then the bulk's.", "columns": ["element", "height_over_the_boundary_A", "in_each_repeat", "bonds", "shortest_bond_A", "mean_bond_A", "voronoi_volume_A3", "bader_charge_e"], "rows": [["Re", 0.0, 1, 11, 2.6, 2.69, 14.1, 0.02], ["Re", 0.0, 1, 13, 2.71, 2.81, 15.2, -0.02], ["Re", 1.94, 2, 12, 2.64, 2.75, 14.7, 0.0], ["Re", 2.29, 2, 12, 2.6, 2.77, 14.9, 0.0], ["Re", "bulk", null, 12, 2.74, 2.75, 14.7, 0.0]]}, "r²SCAN_structure": {"about": "The relaxed bicrystal, in Cartesian Å. One boundary lies at z = 12.67, and the other at about 0.", "cell": [[2.758, 0.0, 0.0], [-1.379, 5.061, 0.0], [0.0, 0.0, 25.331]], "atoms": ["Re 1.38 0.30 0.00", "Re 1.38 3.03 0.00", "Re 0.00 1.52 1.94", "Re 0.00 4.13 2.29", "Re 1.38 2.56 4.07", "Re 0.00 0.24 4.38", "Re 0.00 3.71 6.16", "Re 1.38 1.35 6.50", "Re 1.38 4.82 8.29", "Re 0.00 2.50 8.59", "Re 1.38 0.93 10.37", "Re 1.38 3.55 10.73", "Re 0.00 4.76 12.67", "Re 0.00 2.03 12.67", "Re 1.38 3.55 14.61", "Re 1.38 0.93 14.96", "Re 0.00 2.50 16.74", "Re 1.38 4.82 17.04", "Re 1.38 1.35 18.83", "Re 0.00 3.71 19.17", "Re 0.00 0.24 20.96", "Re 1.38 2.56 21.26", "Re 0.00 4.13 23.04", "Re 0.00 1.52 23.39"]}, "run_times": ["search for the boundary's low forms, on the learned potential NEP89 (in LAMMPS) and the learned potential PET-MAD, 2 runs: 343 to 385 s each on 16 vCPUs (AMD EPYC, Intel Xeon).", "r²SCAN relaxation of the bulk, in our DFT code (2 atoms): 26 s on 16 vCPUs (AMD EPYC).", "r²SCAN relaxation of one form of the boundary, with single points of it and of the perfect crystal, in our DFT code (24 atoms): 258 s on 8 vCPUs (AMD EPYC 9755).", "r²SCAN single points of the bicrystal and the perfect crystal, in our DFT code (24 atoms): 739 s on 8 vCPUs (AMD EPYC).", "search for the weakest cut, on the learned potential PET-MAD (24 atoms): 48 s on 16 vCPUs (Intel Xeon).", "r²SCAN relaxation and single point of the cleaved cell, in our DFT code, 2 runs (24 atoms): 614 to 621 s each on 16 vCPUs (Intel Xeon).", "PBEsol relaxation of the bulk, in our DFT code (2 atoms): 17 s on 16 vCPUs (AMD EPYC).", "PBEsol single points of the bicrystal and the perfect crystal, in our DFT code (12 atoms): 1,229 s on 8 vCPUs (Intel Xeon).", "PBEsol single point of the cleaved cell, in our DFT code (24 atoms): 128 s on 16 vCPUs (Intel Xeon).", "RPBE relaxation of the bulk, in our DFT code (2 atoms): 18 s on 16 vCPUs (AMD EPYC).", "RPBE single points of the bicrystal and the perfect crystal, in our DFT code (12 atoms): 408 s on 8 vCPUs (AMD EPYC 9755).", "RPBE single point of the cleaved cell, in our DFT code (24 atoms): 165 s on 16 vCPUs (Intel Xeon).", "search for the perfect crystal's weakest flat cut, on the learned potential PET-MAD (14 atoms): 22 s on 8 vCPUs (AMD EPYC).", "r²SCAN relaxation and single point of the cleaved cell, in our DFT code (14 atoms): 153 s on 8 vCPUs (AMD EPYC)."]}